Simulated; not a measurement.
{"formula": "VO2F", "space_group": "Pnma", "property": "band gap under pressure", "method": {"name": "r²SCAN+rVV10, from cells of slightly less and more volume with the shape and atoms relaxed, at 0 K", "program": "dft", "known_error": "In our tests of r²SCAN on nine mostly stiff crystals without moments, the gap's dE/d ln V was on average 1.0 eV from the measured one and its dE/dP 7 meV per GPa, though a soft crystal's error per GPa can be many times that."}, "notes": ["Its molecules, chains or layers are only weakly bound to one another, so the modulus, and any slope per GPa, is rough.", "The remaining notes are on the crystal's structure and ground state.", "In our tests on thirteen oxides of pentavalent V, the gap in r²SCAN was from 13% narrower than the measured one to 30% wider, and more often wider."], "structure": {"cell": {"a": 12.562, "b": 3.554, "c": 4.208}, "sites": [["V", "4c", 0.0924, 0.25, 0.1109], ["O", "4c", 0.0927, 0.25, 0.484], ["O", "4c", 0.4373, 0.25, 0.5027], ["F", "4c", 0.2253, 0.25, 0.0048]], "relaxed_in": "r²SCAN+rVV10", "starting_structure": "a calculated one from the Materials Project"}, "values": {"gap_slope_with_pressure_meV_per_GPa": -113, "gap_slope_with_log_volume_eV": 3.13, "least_direct_gap_slope_with_log_volume_eV": 2.07, "hydrostatic_bulk_modulus_GPa": 27.7}, "ground_state": {"method": "r²SCAN+rVV10", "program": "dft", "energy_above_hull_meV_per_atom": 8, "band_gap_eV": 2.75, "magnetic_order": "none"}, "notes_on_the_results": {"notes": ["With 2% less and more volume (steps of 0.02 in ln V), and the shape and atoms relaxed, the pressure changes by +0.61 and −0.50 GPa, which is a bulk modulus of 27.7 GPa. Each 1% of volume changes a by 0.46%, b by 0.00% and c by 0.54%.", "The r²SCAN+rVV10 gap changes by −64 meV when squeezed and by +61 meV when stretched, so dE/d ln V is 3.13 eV and dE/dP is −112.9 meV per GPa.", "The least direct gap changes by −42 meV when squeezed and by +40 meV when stretched, so its dE/d ln V is 2.07 eV and its dE/dP is −74.7 meV per GPa.", "The remaining notes are on the crystal's structure and ground state.", "Another structure of this formula, one from the Materials Project in space group Cc, lies 8 meV per atom below the crystal."]}, "run_times": {"this_property": ["r²SCAN+rVV10 relaxation in a fixed cell, 6 runs (16 atoms, 224 k-points): from 5 s (1 step) to 38 s (6 steps) on 16 vCPUs, summing to 95 s.", "r²SCAN+rVV10 single point with band energies, 3 runs (16 atoms, 48 k-points, bands at 32 k-points): 7 s each on 4 vCPUs (AMD EPYC), summing to 21 s.", "Together these used 27 vCPU-minutes."]}}